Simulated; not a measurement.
{"formula": "MgSiO3", "space_group": "C2/c", "property": "point defect", "of": {"defect": "Si vacancy"}, "method": {"name": "r²SCAN supercell at one k-point, searched from several starting structures in PBEsol, corrected for its size, and set against HSE06's band edges", "program": "VASP 6.6.1, with our DFT code for the band edges and the permittivity, and pydefect 0.10.1 for the correction", "known_error": "This sort of defect wasn't checked systematically, but donors' levels deeper than 0.1 eV were 0.4 eV from measured ones on average, and anion vacancies' 0.6 eV, and localised holes were up to 0.8 eV too deep; formation energies were 0.5 eV off for Schottky and Frenkel pairs, nearly all in halides, and a like calculation of neutral oxygen vacancies was 0.8 eV off."}, "notes": ["Charges from +2 to −4 were calculated, in a supercell of 80 atoms whose images lie 10.1 Å apart. There, at one mean-value k-point, away from Γ, VASP relaxed 64 defect structures with PBEsol, and then, with r²SCAN, the best at each charge that the defect held. A relaxation stops, often at its first step in the second functional, once it is predicted to gain under 4 meV more in the first or 8 meV in the second, and that gain is counted. One that runs out of steps may have up to 50 meV left. The size correction (after Kumagai and Oba) uses a static permittivity of 6.0 to 7.0 by axis.", "The remaining notes are on the crystal's structure and ground state.", "The gap in r²SCAN is typically 20 to 30% too narrow, by our tests."], "caution": "Some of these results are doubtful; see the notes after them.", "structure": {"cell": {"a": 10.064, "b": 8.719, "c": 5.309, "beta": 112.5}, "sites": [["Mg", "4e", 0, 0.0976, 0.25], ["Mg", "4e", 0, 0.7378, 0.25], ["Si", "8f", 0.2081, 0.4097, 0.2039], ["O", "8f", 0.1183, 0.0931, 0.6647], ["O", "8f", 0.1222, 0.2521, 0.1579], ["O", "8f", 0.1513, 0.4709, 0.8827]], "relaxed_in": "r²SCAN", "starting_structure": "a calculated one from the Materials Project"}, "values": {"host_band_gap_eV": 6.58, "stable_charges": [2, 1, 0, -3, -4], "further_charges_may_be_stable": true, "transition_levels": [{"charges": "+2/+1", "above_valence_band_eV": 0.67, "below_conduction_band_eV": 5.92}, {"charges": "+1/0", "above_valence_band_eV": 1.5, "below_conduction_band_eV": 5.08}, {"charges": "0/-3", "above_valence_band_eV": null, "below_conduction_band_eV": null}, {"charges": "-3/-4", "above_valence_band_eV": 3.97, "below_conduction_band_eV": 2.61, "kind": "hole localised at the defect"}], "formation_energy_with_fermi_level_at_valence_band_top_eV": {"+2": 3.81, "+1": 4.47, "0": 5.98, "-1": 9.17, "-3": 13.98, "-4": 17.95}, "formation_energy_with_fermi_level_in_mid_gap_eV": 4.11, "growth_for_these_energies": {"favours_the_defect": "most", "chemical_potentials_from_elements_at_0_K_eV": {"Si": -6.86}, "in_equilibrium_with": ["O₂ gas at 1000 K and 1 bar", "solid SiO₂ from the Materials Project"]}, "opposite_growth": {"chemical_potentials_from_elements_at_0_K_eV": {"Si": 0.0}, "in_equilibrium_with": ["elemental Si"], "adds_to_formation_energy_eV": 6.86}, "unpaired_electrons": {"+2": 0, "+1": 1, "0": 0, "-3": 1, "-4": 0}, "capture_of_a_carrier": {"charge_before": -3, "captures": "electron", "zero_phonon_line_eV": 2.61, "relaxation_energy_eV": 1.25, "mean_phonon_energy_meV": 85, "huang_rhys_factor": 14.7, "classical_barrier_to_nonradiative_capture_eV": 0.37, "emission_peak_if_radiative_eV": 1.36, "emission_width_at_300_K_eV": 0.8}}, "ground_state": {"method": "r²SCAN", "program": "our DFT code", "energy_above_hull_meV_per_atom": 7, "magnetic_order": "none"}, "notes_on_the_results": {"notes": ["Aligned by the mean electrostatic potential, HSE06's valence-band top lies 0.87 eV below r²SCAN's, and its conduction-band bottom 0.24 eV above r²SCAN's, whose gap is 5.47 eV with the supercell's settings. Unless it is said below, a deep level stays put while those edges move, so its depth changes by that edge's shift.", "The level (0/−3) isn't settled, since if the localised hole comes out too deep, it comes out too near the valence band. The crossing (0/−4) doesn't depend on that, and lies 2.99 eV above the valence-band top. At the level (−3/−4) the hole is localised on a single O (one with 1 Mg and 1 Si neighbours). Its energy is taken from the orbital that it empties, in the distorted cell with that orbital filled, since r²SCAN would spread it out, and moves with the valence-band top from r²SCAN to HSE06.", "At a charge of −4, one Mg atom nearby moves 2.7 Å, into the empty site, and then has 4 O at 1.87 to 1.93 Å. At a charge of 0, one O atom nearby moves 1.6 Å, into the empty site, and then has 2 O at 1.46 Å. At a charge of +1, with one unpaired electron and 70% of the atoms' spin on two O, one O atom nearby moves 1.6 Å, into the empty site, and then has 2 O at 1.38 to 1.46 Å. At a charge of +2, one O atom nearby moves 1.8 Å, into the empty site, and then has 2 O at 1.31 to 1.37 Å, while one other O atom moves 0.9 Å towards the site. At a charge of −3 the defect has the localised hole. 81% of its orbital is on one O, with 6% on another O nearby. The first O's bond to Si, of 1.56 Å, lengthens by 0.09 Å, and its bond to Mg, of 1.87 Å, lengthens by 0.10 Å.", "At a charge of −3 the defect can capture an electron from the conduction-band bottom, which frees 2.61 eV. The atoms then move, by 1.7 amu^½ Å in mass-weighted distance, and give 1.25 eV to phonons, so the emission peaks at 1.36 eV. Of that relaxation, 0.39 eV is the correction for the cell's size, mostly for the ions' polarisation beyond it. The motion and its forces are only those within the cell. By the forces that set off that motion, the phonons' mean energy is 85 meV, and so the Huang–Rhys factor is 15. That makes the band 0.77 eV wide at half its height in the cold, and 0.80 eV at 300 K. The two states' parabolas cross 0.37 eV up, which is the classical barrier to capture without light. Any error in HSE06's gap passes into these energies. Stiff modes rule the phonons' mean energy, so the Huang–Rhys factor is a lower bound. In our tests in GaN, this method's emission peaks were 0.15 to 0.9 eV too low.", "At a charge of 0 at least one starting structure didn't settle, or rearranged the whole cell, and is left out. At a charge of −2 or above, the vacancy's holes can bond the anions around it in many ways. So further starting structures brought those anions together, or moved one towards the empty site. The most promising new structures, if any, were also relaxed in r²SCAN, and count where it finds them clearly lower. A still lower one isn't ruled out.", "With the Fermi level at the conduction-band bottom, Mg on Si's site and a distant vacancy of Mg together cost 0.6 eV less, so there this vacancy may turn into such a pair. By this method a hole also traps itself in the perfect crystal, by 0.91 eV, so no more than the rest of its depth binds it to the defect.", "These numbers aren't settled, and are only for information. Counted from the valence-band top, the runs put the level (0/−3) at 2.67 eV.", "With the Fermi level at the valence-band top, the formation energy is 12.66 eV at a charge of −2. By these runs that charge is never stable.", "O₂ is taken as no richer than at 1000 K and 1 bar, and all else is at 0 K. With the Fermi level less than 2.09 eV below the conduction-band bottom its energy is below zero, so it would form until it had pushed the Fermi level back.", "The size correction reaches 4.7 eV, so the energy at a charge of −4 is less sure. The level (+2/+1) lies inside r²SCAN's own valence band, and would leave the gap if it moved with that edge to HSE06's. By this method, the last hole at a charge of +2 is bound hardly more deeply, if at all, than one that traps itself in the perfect crystal, which gains 0.91 eV with its self-interaction avoided. So it may belong or pass to the host, and that charge may not be stable. At a charge of −4 it has in effect become Mg on Si's site beside a vacancy of Mg. No barrier to that change was calculated, so a plain vacancy may persist, with other levels. Only the nearest neighbours are listed, so longer bonds may be left out. HSE06 often makes so wide a gap too narrow, by a few tenths of an eV or, in the widest, by over 2 eV, so levels may lie further from one edge or both than is given, and one just inside the true gap may be missed. The edges' error also passes into the formation energies of charged states, and of those with a shallow or localised carrier.", "The remaining notes are on the crystal's structure and ground state.", "The crystal lies 7 meV per atom above another structure of this formula, a measured one (COD 1548551) in space group P2_1/c."]}, "run_times": {"this_property": ["Our DFT code, r²SCAN single point (20 atoms, 45 k-points): 10 s on 4 vCPUs (AMD EPYC 7R43).", "Our DFT code, HSE06 single point with band energies (20 atoms, 30 k-points, bands at 1 k-point): 41 s on 16 vCPUs (AMD EPYC).", "Our DFT code, r²SCAN single point with band energies (20 atoms, 100 k-points, bands at 4 k-points): 12 s on 4 vCPUs (AMD EPYC).", "Our DFT code, r²SCAN DFPT Γ-point phonons, permittivity and Born charges with their ground state (20 atoms, 45 k-points, further k-points of its own for the field's response): 2.0 min on 4 vCPUs (Intel Xeon Platinum 8488C).", "pydefect, finite-size charge corrections, 67 runs: 2 to 3 s each on 4 vCPUs, summing to 2.6 min.", "Its runs, timed or not, include those on the perfect crystal, and any on an element, but not those behind its hull of competing phases."]}}